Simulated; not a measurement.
{"formula": "V", "space_group": "Im-3m", "property": "dilute substitutional solute", "of": {"solute": "Zn"}, "method": {"name": "r²SCAN supercell, relaxed in a fixed cell and corrected for its strain", "program": "dft", "known_error": "In pure non-magnetic metals, plain r²SCAN missed 22 measured heats of solution by 0.13 eV on average and up to 0.5, 32 changes of volume by 0.6 Å³ and up to 3.8, with transition metals' the worst, and 18 bindings with a vacancy by 0.07 eV and up to 0.2, and all three heats at saturation were 0.3 to 0.7 eV too high."}, "notes": ["Those differ slightly, which adds to the error of any difference between the runs, and can by itself fail a check.", "One atom of Zn took the place of one of V in a supercell of 64 atoms that repeats every 10.3 Å, and the atoms were relaxed in the fixed cell.", "No site between the atoms was calculated. Each relaxation kept its starting symmetry, so a lower form with less would have been missed. Zero-point motion and the entropy of vibrations are left out."], "structure": {"cell": {"a": 2.982}, "sites": [["V", "2a", 0, 0, 0]], "relaxed_in": "r²SCAN", "starting_structure": "a measured one from the Crystallography Open Database"}, "values": {"heat_of_solution_from_its_element_eV": null, "heat_of_solution_at_saturation_eV": null, "change_of_volume_Å3_per_solute_atom": null, "strongest_binding_with_a_neighbouring_vacancy_eV": null}, "ground_state": {"method": "r²SCAN", "program": "dft", "energy_above_hull_meV_per_atom": 0, "magnetic_order": "none"}, "notes_on_the_results": {"notes": ["With the Zn on V, a check fails. It changes the moments of atoms over 5.2 Å away by up to 0.9 μB, so the supercell has left the crystal's magnetic state. With a vacancy of V at 2.58 Å, a check fails. It changes the moments of atoms over 4.9 Å away by up to 0.7 μB, so the supercell has left the crystal's magnetic state. The electrons or holes that it frees crowd the bands of so small a supercell, which can make its energy far too high. It changes the moments of atoms over 5.2 Å away by up to 0.8 μB, so the supercell has left the crystal's magnetic state. So the numbers below are only as calculated, and none counts as a value.", "Its heat of solution is −0.23 eV, counted from hcp Zn (space group P6_3/mmc), so dissolving it gives off heat. At saturation the heat is −0.04 eV, with a chemical potential, counted from the element at 0 K, of −0.19 eV for Zn, in equilibrium with solid V₂Zn from Alexandria. With little or no cost even then, it may dissolve far beyond the dilute limit, or form a compound that isn't listed.", "Relaxing moves the nearest atoms: 14 V by 0.04 Å outwards on average. By the cell's stress and the host's bulk modulus, each atom of Zn would swell the crystal by 5.2 Å³, or 39% of a mean atom's volume. For the fixed cell's strain, 0.01 eV has been taken off its energy there. The Zn has next to no moment.", "Its binding energy with a vacancy of V at 2.58 Å is 0.26 eV, so they attract. There the Zn moves 0.03 Å towards the empty site. With other neighbours it is 0.04 eV for V at 2.98 Å. Each is counted from the solute and the vacancy in cells of their own, with every cell corrected for its strain."]}, "run_times": {"this_property": ["Choice of a supercell: 6 s on 16 vCPUs (AMD EPYC).", "r²SCAN single point, 3 runs (1 atom, 24×24×24 k-mesh): 4 to 5 s each on 4 vCPUs (AMD EPYC), summing to 13 s.", "r²SCAN single point, 6 runs (spin-polarised): from 51 s (63 atoms, 3×3×3 k-mesh) to 15 min (63 atoms, 6×6×6 k-mesh) on 16 vCPUs, summing to 32 min.", "r²SCAN relaxation in a fixed cell, 12 runs (3×3×3 k-mesh): from 24 s (64 atoms, 4 steps) to 4.2 min (63 atoms, spin-polarised, 7 steps) on 16 vCPUs, summing to 19 min.", "r²SCAN single point, with its SCF unconverged, 2 runs (63 atoms, 3×3×3 k-mesh, spin-polarised): 10 to 12 min each on 16 vCPUs (AMD EPYC).", "r²SCAN single point, 2 runs (63 atoms, 3×3×3 k-mesh, spin-polarised): 44 to 51 min each on 32 vCPUs (Intel Xeon).", "Together these used 70 vCPU-hours.", "Its runs, timed or not, include those on the perfect crystal, but not any shared ones behind its elements' energies and its competing phases."]}}